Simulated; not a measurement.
{"formula": "CaPt3B", "space_group": "P-6m2", "property": "electric field gradients and quadrupole couplings", "method": {"name": "r²SCAN", "program": "dft", "known_error": "These runs use's own PAW data, which differ from the ground state's."}, "notes": ["The gradients are for atoms at rest. Vzz is the tensor's principal value of largest size. A coupling is the size of eQVzz/h, for the isotope's tabulated quadrupole moment Q (Stone, IAEA, INDC(NDS)-0833, 2021).", "Spin–orbit coupling is left out, which can move the gradients at and beside Pt. In our tests it moved some heavy elements' by next to nothing, and Bi's in Bi₂Se₃ by over half.", "We haven't compared a gradient at Pt with measurement, so the known error doesn't cover it."], "caution": "Some of these results are doubtful; see the notes after them.", "structure": {"cell": {"a": 5.455, "c": 3.002}, "sites": [["Ca", "1a", 0, 0, 0], ["Pt", "3k", 0.5028, 0.4972, 0.5], ["B", "1c", "1/3", "2/3", 0]], "relaxed_in": "r²SCAN", "starting_structure": "a calculated one from the Open Quantum Materials Database"}, "values": {"sites": {"Ca": {"Vzz_1e21_V_per_m2": 4.7, "asymmetry": 0.0, "isotope": "43Ca", "quadrupole_coupling_size_MHz": 4.63, "highest_NQR_line_MHz": 0.993}, "Pt": {"Vzz_1e21_V_per_m2": -21.8, "asymmetry": 0.39, "Vzz_axis": "at right angles to c"}, "B": {"Vzz_1e21_V_per_m2": -0.47, "asymmetry": 0.0, "isotope": "11B", "quadrupole_coupling_size_MHz": 0.463, "highest_NQR_line_MHz": 0.231}}}, "ground_state": {"method": "r²SCAN", "program": "dft", "energy_above_hull_meV_per_atom": 19, "magnetic_order": "none"}, "notes_on_the_results": {"notes": ["By Löwdin's projections in the DFT code, Pt's d orbitals hold 8.91 electrons, and dxy + dx²−y² − (dxz + dyz)/2 − dz² is +0.15, with z along the axis of Vzz. These counts move charge from anions to cations, so they compare only between sites with like neighbours, and to about 0.03 electron. A positive imbalance makes Vzz more positive, but uneven p orbitals, which aren't counted, often outweigh it.", "The gradient at Pt is what is left of large parts that cancel.", "At Ca and B, a coarser mesh of k-points may change the gradient by up to a quarter, or by 0.04 × 10²¹ V/m² where it is small."]}, "run_times": {"this_property": ["r²SCAN single point with electric field gradients (5 atoms, 6,075 k-points): 52 s on 4 vCPUs (Intel Xeon).", "r²SCAN single point with electric field gradients on a coarser k-mesh as a check (5 atoms, 3,024 k-points): 27 s on 4 vCPUs (Intel Xeon).", "r²SCAN single point (5 atoms, 1,296 k-points): 15 s on 4 vCPUs (Intel Xeon).", "Together these used 6.3 vCPU-minutes."]}}